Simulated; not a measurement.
{"material": "amorphous Nb₀.₇Ta₀.₃O₂.₅ on monolayer WS₂", "family": "amorphous insulators on monolayer channels", "design": {"channel": "WS2", "host": "Nb", "guest": "Ta", "share": 0.3, "nitrogen": 0}, "what": "one cell of amorphous Nb₀.₇Ta₀.₃O₂.₅", "formula": "Nb21Ta9O75", "method": "Quenched from the melt with the learned potential PET-MAD, which also gave the vibrations, and relaxed with its cell in r²SCAN (our DFT code). The gap with vibrations is from one snapshot, so its difference from the gap at rest is noisy. A gap is at Γ. It passes over one filled level for every 20 anions, and up to as many empty ones that are spread over fewer than ten atoms. Our DFT code is version 0.2.0, and VASP is version 6.6.1, in our patched build r10. PET-MAD gives forces in two ways, as the gradient of its energy and by a quicker direct prediction, which needn't agree with it. This cell was quenched with the gradient, and the glasses in the method's own check against measurements with the direct forces. The optical permittivity is from r²SCAN in VASP.", "check_against_measurements": {"summary": "This method failed its check, against 20 barriers for holes by photoemission on MoS₂ and WS₂ of one or more layers. A change of insulator was 1.31 eV off (root mean square), where 0.5 was allowed and predicting no change gives 1.28. The values were 1.0 eV off, and the worst, one each of TiO₂ and ZnO, 2.5 eV. Three changes of channel on silica were 0.95 eV off, against 0.57. Six conduction edges by internal photoemission were from 0.4 eV too low to 1.4 eV too high. These figures are from before hydrogen was tethered to the anions in the melt. The channel's gap, which the barrier for electrons subtracts, is unchecked, as are the density, the permittivity and the bonds.", "properties": {}}, "caveats": ["By our own rule, a cell is partly crystallised if its cations' strongest Bragg peak is over half a perfect crystal's. Glassy ones have 0.15 to 0.4 of it, and some lie between.", "The hybrid's gaps of these glasses can miss those of real films by about 2 eV either way. Silica's is 9.9 eV against a measured 8.9 (Afanas'ev and Stesmans, 2000)."], "quench_ps": 14.4, "partly_crystallised": false, "density_g_cm3": 4.654, "optical_permittivity_zz": 4.005, "gap_ev": {"r2scan": 3.577, "hse06": 4.605, "dielectric_dependent_pbe0": 5.367, "dielectric_dependent_pbe0_with_vibrations": 5.095}, "cations": {"Nb": {"anions_around": 5.619, "median_bond_angstrom": 1.951}, "Ta": {"anions_around": 5.556, "median_bond_angstrom": 1.961}}, "largest_force_left_ev_angstrom": 0.044, "structure_from_learned_potential": {"lattice_angstrom": [[11.966, 0.0, 0.0], [0.0, 11.966, 0.0], [0.0, 0.0, 11.966]], "sites_fractional": [["O", 0.0077, 0.7963, 0.3813], ["O", 0.2358, 0.1629, 0.814], ["O", 0.1654, 0.755, 0.5354], ["O", 0.2489, 0.0212, 0.6026], ["O", 0.1024, 0.6008, 0.2996], ["O", 0.2151, 0.3681, 0.729], ["Nb", 0.2729, 0.2341, 0.4311], ["Nb", 0.9289, 0.8463, 0.4995], ["Ta", 0.4053, 0.5973, 0.9123], ["Nb", 0.7623, 0.1028, 0.0713], ["Nb", 0.0242, 0.0942, 0.2303], ["Nb", 0.5605, 0.2259, 0.5025], ["Nb", 0.5195, 0.9217, 0.1644], ["O", 0.8177, 0.4539, 0.5318], ["O", 0.5979, 0.1803, 0.3573], ["O", 0.7996, 0.1728, 0.7143], ["Nb", 0.0941, 0.6729, 0.6666], ["O", 0.0299, 0.5988, 0.7896], ["O", 0.7201, 0.4445, 0.0174], ["Ta", 0.0047, 0.7176, 0.2338], ["O", 0.5989, 0.5449, 0.6061], ["O", 0.5167, 0.3782, 0.1864], ["O", 0.2464, 0.9143, 0.0354], ["Nb", 0.1819, 0.4725, 0.3229], ["O", 0.3428, 0.3211, 0.0336], ["O", 0.7894, 0.3727, 0.7813], ["O", 0.4, 0.8083, 0.1676], ["O", 0.405, 0.2045, 0.5214], ["O", 0.7461, 0.9906, 0.9603], ["O", 0.366, 0.8319, 0.5885], ["O", 0.3772, 0.5436, 0.0723], ["Nb", 0.0439, 0.3468, 0.0534], ["O", 0.5201, 0.8635, 0.7827], ["Ta", 0.6395, 0.8929, 0.8899], ["O", 0.9697, 0.6479, 0.1008], ["O", 0.5323, 0.919, 0.0053], ["O", 0.4302, 0.2721, 0.8227], ["O", 0.3294, 0.5082, 0.2965], ["Nb", 0.3017, 0.3119, 0.8716], ["O", 0.3207, 0.4771, 0.8702], ["O", 0.1849, 0.3983, 0.1866], ["O", 0.9037, 0.2464, 0.0178], ["O", 0.1582, 0.1311, 0.391], ["Ta", 0.232, 0.8895, 0.5088], ["O", 0.9411, 0.4275, 0.1882], ["O", 0.9408, 0.4275, 0.9439], ["O", 0.908, 0.2214, 0.5339], ["Nb", 0.9026, 0.4575, 0.3277], ["O", 0.721, 0.2369, 0.1711], ["O", 0.6697, 0.3111, 0.5829], ["Nb", 0.797, 0.3355, 0.9349], ["O", 0.2972, 0.9231, 0.7979], ["O", 0.2357, 0.3891, 0.4658], ["Ta", 0.7349, 0.7324, 0.2969], ["O", 0.559, 0.5812, 0.9406], ["O", 0.7047, 0.6456, 0.1532], ["O", 0.649, 0.0328, 0.1526], ["O", 0.1103, 0.4969, 0.017], ["O", 0.0959, 0.729, 0.9507], ["O", 0.8611, 0.7982, 0.2245], ["Nb", 0.1277, 0.3878, 0.6114], ["O", 0.9004, 0.0526, 0.1383], ["O", 0.0322, 0.4103, 0.4029], ["O", 0.3292, 0.2712, 0.2995], ["O", 0.2071, 0.7409, 0.7502], ["O", 0.1404, 0.793, 0.1948], ["Nb", 0.6311, 0.3101, 0.2671], ["Ta", 0.2664, 0.8939, 0.1958], ["Nb", 0.6594, 0.4887, 0.4902], ["O", 0.0428, 0.0854, 0.6749], ["O", 0.0468, 0.2351, 0.183], ["O", 0.0967, 0.9472, 0.8497], ["Nb", 0.1956, 0.8385, 0.9116], ["O", 0.7504, 0.3955, 0.329], ["O", 0.5533, 0.3769, 0.4224], ["Nb", 0.1778, 0.043, 0.7471], ["O", 0.4274, 0.6457, 0.7556], ["Nb", 0.7528, 0.0479, 0.6462], ["O", 0.0715, 0.9514, 0.5064], ["O", 0.1416, 0.2814, 0.9644], ["O", 0.1376, 0.2345, 0.5589], ["Nb", 0.031, 0.1159, 0.5137], ["O", 0.6171, 0.8321, 0.2635], ["O", 0.3419, 0.7433, 0.9205], ["Nb", 0.387, 0.7961, 0.7385], ["O", 0.686, 0.7574, 0.9328], ["O", 0.8841, 0.6125, 0.3208], ["O", 0.4046, 0.0111, 0.2088], ["O", 0.2759, 0.8965, 0.3615], ["O", 0.8414, 0.6149, 0.9305], ["O", 0.7909, 0.8034, 0.4385], ["Ta", 0.705, 0.6054, 0.0045], ["O", 0.9588, 0.7545, 0.6226], ["O", 0.9533, 0.0849, 0.3699], ["O", 0.1524, 0.0153, 0.1996], ["Ta", 0.0026, 0.5886, 0.9513], ["Ta", 0.8346, 0.3267, 0.6333], ["Nb", 0.361, 0.4159, 0.1548], ["O", 0.1303, 0.5469, 0.5829], ["O", 0.9843, 0.3761, 0.6704], ["O", 0.8674, 0.9931, 0.5543], ["O", 0.6208, 0.0913, 0.5697], ["O", 0.707, 0.2075, 0.9562], ["O", 0.6698, 0.6123, 0.3883], ["O", 0.7179, 0.9406, 0.7489]]}, "structure_after_r2scan": {"lattice_angstrom": [[11.513, -0.27, -0.182], [-0.27, 12.28, 0.439], [-0.182, 0.439, 12.087]], "sites_fractional": [["O", 0.0018, 0.7889, 0.3778], ["O", 0.2001, 0.1707, 0.8084], ["O", 0.1717, 0.7621, 0.5351], ["O", 0.2073, 0.0319, 0.6], ["O", 0.1182, 0.6027, 0.3085], ["O", 0.2375, 0.3628, 0.7059], ["Nb", 0.2756, 0.2301, 0.4369], ["Nb", 0.9129, 0.8334, 0.4888], ["Ta", 0.3965, 0.6085, 0.8965], ["Nb", 0.7679, 0.1167, 0.0749], ["Nb", 0.0389, 0.1019, 0.2399], ["Nb", 0.57, 0.198, 0.5098], ["Nb", 0.528, 0.9192, 0.1572], ["O", 0.8212, 0.4358, 0.5236], ["O", 0.6008, 0.1624, 0.366], ["O", 0.8093, 0.1727, 0.7391], ["Nb", 0.0931, 0.6754, 0.6708], ["O", 0.036, 0.6027, 0.7987], ["O", 0.7004, 0.4516, 0.9959], ["Ta", 0.0082, 0.7115, 0.2382], ["O", 0.5905, 0.5138, 0.5966], ["O", 0.5177, 0.3769, 0.1859], ["O", 0.2488, 0.9237, 0.0354], ["Nb", 0.2007, 0.4777, 0.3242], ["O", 0.3324, 0.3393, 0.0331], ["O", 0.7974, 0.3738, 0.7789], ["O", 0.3946, 0.8094, 0.1751], ["O", 0.4072, 0.1771, 0.5248], ["O", 0.753, 0.0122, 0.9648], ["O", 0.3646, 0.8801, 0.5947], ["O", 0.384, 0.553, 0.0567], ["Nb", 0.0466, 0.3553, 0.0597], ["O", 0.5293, 0.8832, 0.787], ["Ta", 0.658, 0.9049, 0.8944], ["O", 0.9753, 0.6347, 0.1098], ["O", 0.5388, 0.9202, 0.0034], ["O", 0.4131, 0.259, 0.8535], ["O", 0.3493, 0.5154, 0.29], ["Nb", 0.284, 0.3172, 0.8671], ["O", 0.3201, 0.4815, 0.8572], ["O", 0.1893, 0.4086, 0.1908], ["O", 0.894, 0.2552, 0.0297], ["O", 0.1668, 0.1199, 0.3898], ["Ta", 0.2219, 0.9013, 0.5033], ["O", 0.9553, 0.4166, 0.2083], ["O", 0.9303, 0.4403, 0.9643], ["O", 0.8861, 0.1959, 0.5485], ["Nb", 0.9073, 0.449, 0.3403], ["O", 0.7092, 0.2311, 0.1721], ["O", 0.6664, 0.2967, 0.5919], ["Nb", 0.7859, 0.3458, 0.9333], ["O", 0.2919, 0.946, 0.7996], ["O", 0.2545, 0.3887, 0.4661], ["Ta", 0.727, 0.7068, 0.2842], ["O", 0.5574, 0.6048, 0.9112], ["O", 0.6957, 0.626, 0.1456], ["O", 0.6588, 0.0272, 0.1577], ["O", 0.1214, 0.501, 0.0149], ["O", 0.0987, 0.7334, 0.9568], ["O", 0.8584, 0.779, 0.2134], ["Nb", 0.1368, 0.3951, 0.5933], ["O", 0.907, 0.0651, 0.15], ["O", 0.0447, 0.4179, 0.4248], ["O", 0.3294, 0.2762, 0.3065], ["O", 0.1945, 0.7686, 0.7472], ["O", 0.137, 0.7994, 0.1927], ["Nb", 0.6264, 0.2963, 0.2709], ["Ta", 0.2723, 0.9019, 0.1989], ["Nb", 0.6535, 0.4633, 0.4868], ["O", 0.0001, 0.0606, 0.6733], ["O", 0.0714, 0.236, 0.179], ["O", 0.0828, 0.9473, 0.8568], ["Nb", 0.1977, 0.8498, 0.9173], ["O", 0.7522, 0.379, 0.328], ["O", 0.5505, 0.3476, 0.4211], ["Nb", 0.1564, 0.0458, 0.7495], ["O", 0.4095, 0.6766, 0.7422], ["Nb", 0.8008, 0.0502, 0.6567], ["O", 0.0574, 0.9479, 0.485], ["O", 0.1286, 0.2939, 0.9598], ["O", 0.1272, 0.2334, 0.5428], ["Nb", 0.028, 0.106, 0.5114], ["O", 0.6165, 0.8106, 0.2481], ["O", 0.3407, 0.7539, 0.9141], ["Nb", 0.3844, 0.826, 0.7411], ["O", 0.7009, 0.7737, 0.952], ["O", 0.8843, 0.5975, 0.3216], ["O", 0.4123, 0.0097, 0.1951], ["O", 0.2779, 0.9019, 0.3622], ["O", 0.8418, 0.6253, 0.924], ["O", 0.7784, 0.7765, 0.4243], ["Ta", 0.7016, 0.61, 0.995], ["O", 0.9523, 0.7422, 0.6162], ["O", 0.949, 0.1152, 0.3712], ["O", 0.1548, 0.0181, 0.1988], ["Ta", 0.0057, 0.5959, 0.9614], ["Ta", 0.8366, 0.3107, 0.6416], ["Nb", 0.3636, 0.4255, 0.1459], ["O", 0.1372, 0.5502, 0.6004], ["O", 0.9962, 0.3575, 0.6626], ["O", 0.8539, 0.97, 0.5348], ["O", 0.6513, 0.0824, 0.5866], ["O", 0.6947, 0.2178, 0.9582], ["O", 0.6598, 0.5847, 0.3774], ["O", 0.7558, 0.9409, 0.7612]]}, "run_times": ["r²SCAN and HSE06 on the channel in our DFT code, 2 runs (3 to 12 atoms): 22 to 28 s each on 16 vCPUs (AMD EPYC, Intel Xeon).", "melt and quench of the film with PET-MAD, 16 runs (117 atoms): 843 to 2,628 s each on 4 vCPUs (AMD EPYC, Intel Xeon).", "relaxation of the sheet on the film with PET-MAD and D3, 16 runs (153 atoms): 377 to 620 s each on 4 vCPUs (AMD EPYC).", "r²SCAN+rVV10 relaxation of the stack in our DFT code, 16 runs (153 atoms): 57 to 118 s each on 16 vCPUs (AMD EPYC).", "melt, quench and vibrations of the glass with PET-MAD, on its energy's gradient, 6 runs (105 atoms): 3,371 to 3,501 s each on 4 vCPUs (AMD EPYC).", "r²SCAN relaxation of the glass in our DFT code, 6 runs (105 atoms): 196 to 730 s each on 16 vCPUs (AMD EPYC).", "levels of the glass in our DFT code, once with HSE06 and twice with dielectric-dependent PBE0, 6 runs (105 atoms): 319 to 610 s each on 16 vCPUs (AMD EPYC, Intel Xeon)."]}